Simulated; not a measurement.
{"formula": "V2CoRh", "space_group": "P4/mmm", "property": "plasma frequency and Fermi velocity", "method": {"name": "r²SCAN", "program": "The DFT code and BoltzTraP2 26.3.1", "known_error": "In our tests on 28 metals, its plasma frequencies missed the measured ones by 13% in the median and were mostly too high, most of all in the magnets Fe and FeSn, at 1.7 and 2.6 times the measured."}, "notes": ["BoltzTraP2 interpolated the bands from 1183 irreducible k-points. The sums over the Fermi surface are at 300 K, without spin–orbit coupling. The plasma frequency is Drude's, unscreened. All electrons are taken to have one mean free path λ, which isn't calculated. Correlations that make electrons heavier are left out.", "These are the figures of the magnetic order that is given, and can change much with that order.", "The remaining notes are on the crystal's structure and ground state.", "r²SCAN puts the magnetic metals Cr, Fe and Co too low in energy beside many of their compounds, so one that has been made can seem unstable, most of all where that element is among its competing phases.", "r²SCAN can give a metal moments that are too large, or that the real one lacks, and can choose the wrong order."], "structure": {"cell": {"a": 2.704, "c": 6.916}, "sites": [["V", "2g", 0, 0, 0.2363], ["Co", "1c", 0.5, 0.5, 0], ["Rh", "1d", 0.5, 0.5, 0.5]], "relaxed_in": "r²SCAN", "starting_structure": "a calculated one from the Alexandria database"}, "values": {"plasma_frequency_eV": 5.15, "rms_fermi_velocity_1e5_m_per_s": 3.52, "resistivity_times_mean_free_path_1e-16_ohm_m2": 7.19, "lowest_plasma_frequency_eV": 3.86, "highest_plasma_frequency_eV": 5.69, "resistivity_times_mean_free_path_along_best_axis_1e-16_ohm_m2": 5.94, "resistivity_times_mean_free_path_along_worst_axis_1e-16_ohm_m2": 12.4}, "ground_state": {"method": "r²SCAN", "program": "dft", "energy_above_hull_meV_per_atom": 79, "magnetic_order": "antiferromagnetic"}, "notes_on_the_results": {"notes": ["The plasma frequency is 5.69 eV in the ab plane and 3.86 along c, with a root mean square of 5.15. On their own k-mesh, these sums have 1.04 states per eV and atom at the Fermi level.", "The resistivity times λ is 5.94 × 10⁻¹⁶ Ω m² in the ab plane and 12.4 along c, with a harmonic mean of 7.19."]}, "run_times": {"this_property": ["r²SCAN single point with band energies, 8 runs (8 atoms, 2,016 k-points, spin-polarised): from 19 s to 60 s (both of those: bands at 320 k-points) on 16 vCPUs, summing to 3.9 min.", "BoltzTraP2, band interpolation and Boltzmann transport, 4 runs (8 atoms, 16 bands): from 9 s (84 irreducible k-points) to 28 s (1,183 irreducible k-points) on 4 vCPUs (AMD EPYC), summing to 62 s.", "Together these used 67 vCPU-minutes."]}}